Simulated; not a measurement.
{"material": "ZrGa on InGaP₂(001)", "family": "metallic compounds on III–V and II–VI semiconductors", "design": {"semiconductor": "InGaP2", "face": "(001)", "contact": "ZrGa"}, "name": "ZrGa on InGaP₂(001)", "semiconductor": "InGaP2", "semiconductor_face": "(001)", "contact": "ZrGa", "contact_structure": "relaxed from COD 1522708", "contact_space_group": "I4_1/amd", "spin": "none, so any magnetic order is left out", "terminating_element": null, "segregated_element": null, "method": "Periodic cells of alternating semiconductor and contact, each with two interfaces and its own orientation of the contact, which takes the strain. The learned potential PET-MAD chose each cell's endings and arrangement. Our DFT code then relaxed all but the semiconductor's middle in r²SCAN (PAW, 480 eV). A barrier joins r²SCAN's Fermi level to the bulk's HSE06 band edges through the electrostatic potential in that middle, with spin–orbit coupling in the valence edge. It and the interface energy are means of the cell's two interfaces. The interface energy is against the bulk semiconductor and the strained contact, whose strain energy is the learned potential's, at the chemical potentials given, which are in the middle of any range that is left free, and against the pure element for any added atoms. That with no reservoir has each cell at the potentials that favour it least, of those that the two crystals allow with the difference between the two mixed elements held as given. A relaxation has settled once its forces are under 0.12 eV/Å and the next step promises under 0.03 eV, or once they are under 0.35 eV/Å and two steps have gained under 0.03 eV.", "check_against_measurements": {"summary": "This method failed its comparison with measurements on such contacts. Against 47 published barriers of cleanly laid contacts on III–V crystals, nearly all pure metals and two on an antimony-covered face, it was 0.30 eV off (root mean square), and 0.19 eV too low on average. The difference between two contacts on one crystal was 0.22 eV off, which is worse than the 0.17 eV of predicting none, though the difference between two semiconductors under one metal did beat that. These compounds, the ordered alloys and interface energies are unchecked. So these values are this method's, and aren't known to be a real contact's.", "properties": {}}, "notes": ["every interface is clean and at 0 K; the search lets the outer 3 to 4 Å of each crystal mix, which for a reactive metal can take up most or all of the contact, as that may be only 11 Å thick", "the search is short and can miss the lowest arrangement, and the barriers have no image lowering or band bending", "the k-mesh is shifted to leave out the zone's centre, so states at a band's very edge aren't sampled; a negative barrier means that the Fermi level lies in the band, and its size is rough", "VASP supplied the band edges' small steps from the k-mesh to the true extrema, and the spin–orbit shift", "the two mixed elements' chemical potentials differ as the energies of formation of InP and GaP do, or as nearly as the contact allows", "InGaP₂ is an ordered crystal, which stands for the alloy with equal parts"], "caution": "Some of these results are doubtful; see the notes after them.", "electron_barrier_eV": 0.56, "hole_barrier_eV": 1.18, "hse06_band_gap_eV": 1.73, "interface_energy_J_per_m2": -0.54, "interface_energy_with_no_reservoir_J_per_m2": 0.1, "values_are": "means over the cells", "cells_without_a_result": 0, "barrier_standard_error_eV": 0.11, "barrier_standard_error_is": "from the difference between a cell's two interfaces", "chemical_potentials_against_the_elements_eV": {"In": -0.35, "Ga": -0.64, "P": -0.35, "Zr": -0.82}, "cells": [{"contact_face": "(001)", "contact_strains_percent": [3.3, 3.3], "area_angstrom2": 64.1, "formula": "Ga31In16P36Zr26", "electron_barrier_eV": 0.47, "hole_barrier_eV": 1.26, "interface_energy_J_per_m2": -0.55, "rough_electron_barriers_at_the_semiconductors_upper_and_lower_faces_from_the_field_in_its_middle_eV": [0.62, 0.32], "k_mesh": [4, 4, 1], "largest_force_eV_per_angstrom": 0.063, "relaxation_settled": true, "thickest_mixed_layer_angstrom": 2.5, "contact_atoms": 42, "contact_atoms_over_3.6_angstrom_from_the_semiconductors": 24, "structure_from_the_learned_potential": {"lattice_angstrom": [[8.004, 0.0, 0.0], [0.0, 8.004, 0.0], [-2.006, -3.998, 37.143]], "species": ["Ga", "Ga", "Ga", "Ga", "Zr", "Zr", "Zr", "Zr", "Zr", "Zr", "Zr", "Zr", "P", "P", "P", "P", "Zr", "Zr", "In", "In", "In", "In", "P", "P", "P", "P", "Ga", "Ga", "Ga", "Ga", "P", "P", "P", "P", "In", "In", "In", "In", "P", "P", "P", "P", "Ga", "Ga", "Ga", "Ga", "P", "P", "P", "P", "In", "In", "In", "In", "P", "P", "P", "P", "Ga", "Ga", "Ga", "Ga", "P", "P", "P", "P", "In", "In", "In", "In", "P", "P", "P", "P", "Ga", "Ga", "Ga", "P", "P", "P", "P", "Zr", "Zr", "Zr", "Zr", "Zr", "Zr", "Zr", "Zr", "Ga", "Ga", "Ga", "Ga", "Ga", "Ga", "Ga", "Ga", "Zr", "Zr", "Zr", "Zr", "Zr", "Zr", "Zr", "Zr", "Ga", "Ga", "Ga", "Ga"], "cartesian_positions_angstrom": [[6.007, 5.996, -15.793], [1.992, 1.999, -15.792], [6.007, 2.002, -15.792], [1.992, 6.0, -15.792], [3.987, 3.999, -15.282], [4.014, 8.001, -15.28], [-0.001, 7.999, -15.224], [7.999, 3.997, -15.223], [6.03, 6.044, -12.973], [1.963, 2.047, -12.971], [6.034, 1.95, -12.969], [1.963, 5.956, -12.969], [3.983, 4.0, -12.779], [4.013, 8.002, -12.777], [0.027, 8.0, -12.633], [7.97, 3.997, -12.632], [3.693, 4.002, -10.307], [4.326, 8.004, -10.304], [6.238, 5.557, -10.002], [6.234, 2.45, -9.997], [1.784, 1.554, -9.997], [1.776, 6.454, -9.999], [4.005, 6.008, -8.448], [4.007, 2.003, -8.444], [0.004, 2.004, -8.268], [0.001, 6.008, -8.266], [-0.145, 0.005, -7.002], [0.153, 4.006, -7.004], [3.875, 8.009, -7.015], [4.136, 4.009, -7.02], [5.883, 0.0, -5.715], [6.116, 4.002, -5.73], [1.894, 8.004, -5.729], [2.128, 4.002, -5.716], [6.003, 6.003, -4.164], [6.003, 2.001, -4.164], [2.001, 6.003, -4.164], [2.001, 2.001, -4.164], [8.004, 6.003, -2.616], [0.0, 2.001, -2.616], [4.002, 6.003, -2.616], [4.002, 2.001, -2.616], [0.0, 0.0, -1.308], [0.0, 4.002, -1.308], [4.002, 8.004, -1.308], [4.002, 4.002, -1.308], [6.003, 0.0, 0.0], [6.003, 4.002, 0.0], [2.001, 8.004, 0.0], [2.001, 4.002, 0.0], [6.003, 6.003, 1.549], [6.003, 2.001, 1.549], [2.001, 6.003, 1.549], [2.001, 2.001, 1.549], [8.004, 6.003, 3.098], [0.0, 2.001, 3.098], [4.002, 6.003, 3.098], [4.002, 2.001, 3.098], [0.0, 0.0, 4.406], [0.0, 4.002, 4.406], [4.002, 8.004, 4.406], [4.002, 4.002, 4.406], [6.005, -0.005, 5.76], [6.004, 3.996, 5.724], [2.0, 7.993, 5.688], [2.001, 3.993, 5.704], [1.965, 1.961, 7.242], [1.971, 6.022, 7.245], [6.044, 2.023, 7.311], [6.049, 5.972, 7.308], [4.016, 5.897, 8.877], [4.008, 2.084, 8.876], [0.022, 2.141, 8.916], [0.023, 5.843, 8.918], [2.432, 3.993, 9.311], [0.003, -0.01, 9.733], [3.921, 7.993, 9.824], [1.97, -0.008, 11.382], [5.994, -0.007, 11.385], [5.99, 3.995, 11.442], [1.955, 3.994, 11.57], [7.891, 2.157, 11.727], [7.892, 5.832, 11.728], [4.085, 2.168, 11.743], [4.082, 5.818, 11.744], [1.994, -0.001, 13.961], [5.996, -0.001, 13.974], [5.989, 4.001, 14.055], [2.007, 4.001, 14.104], [7.998, 6.008, 14.551], [7.997, 1.995, 14.551], [3.995, 6.012, 14.557], [3.996, 1.991, 14.558], [7.991, 4.002, 16.266], [7.999, -0.0, 16.224], [4.003, 4.001, 16.272], [3.993, -0.0, 16.229], [1.993, 6.01, 16.856], [1.993, 1.992, 16.856], [5.998, 6.013, 16.86], [5.998, 1.989, 16.86], [7.991, -0.003, 19.033], [7.991, 3.999, 19.054], [3.998, -0.003, 19.034], [3.998, 3.999, 19.056], [5.995, 6.004, 19.661], [5.995, 1.998, 19.661], [1.993, 6.003, 19.653], [1.993, 1.999, 19.653]]}, "structure_relaxed_in_r2scan": {"lattice_angstrom": [[8.004, 0.0, 0.0], [0.0, 8.004, 0.0], [-2.006, -3.999, 37.127]], "species": ["Ga", "Ga", "Ga", "Ga", "Zr", "Zr", "Zr", "Zr", "Zr", "Zr", "Zr", "Zr", "P", "P", "P", "P", "Zr", "Zr", "In", "In", "In", "In", "P", "P", "P", "P", "Ga", "Ga", "Ga", "Ga", "P", "P", "P", "P", "In", "In", "In", "In", "P", "P", "P", "P", "Ga", "Ga", "Ga", "Ga", "P", "P", "P", "P", "In", "In", "In", "In", "P", "P", "P", "P", "Ga", "Ga", "Ga", "Ga", "P", "P", "P", "P", "In", "In", "In", "In", "P", "P", "P", "P", "Ga", "Ga", "Ga", "P", "P", "P", "P", "Zr", "Zr", "Zr", "Zr", "Zr", "Zr", "Zr", "Zr", "Ga", "Ga", "Ga", "Ga", "Ga", "Ga", "Ga", "Ga", "Zr", "Zr", "Zr", "Zr", "Zr", "Zr", "Zr", "Zr", "Ga", "Ga", "Ga", "Ga"], "cartesian_positions_angstrom": [[6.013, 6.0, -15.806], [1.988, 2.004, -15.807], [6.013, 2.0, -15.805], [1.988, 5.996, -15.807], [3.991, 4.0, -15.289], [4.01, 8.002, -15.288], [0.005, 8.002, -15.218], [7.995, 4.0, -15.215], [6.024, 6.043, -13.001], [1.975, 2.046, -13.001], [6.026, 1.956, -13.0], [1.973, 5.956, -13.001], [3.974, 4.002, -12.756], [4.028, 8.003, -12.757], [0.045, 8.002, -12.589], [7.959, 4.001, -12.587], [3.659, 4.004, -10.302], [4.351, 8.005, -10.305], [6.231, 5.536, -10.04], [6.231, 2.47, -10.04], [1.779, 1.534, -10.038], [1.778, 6.474, -10.04], [4.004, 6.005, -8.421], [4.005, 2.002, -8.422], [0.002, 2.002, -8.303], [0.002, 6.005, -8.303], [-0.128, 0.002, -7.038], [0.131, 4.004, -7.038], [3.895, 8.005, -7.013], [4.113, 4.003, -7.013], [5.908, 0.0, -5.71], [6.105, 4.002, -5.728], [1.903, 8.004, -5.728], [2.1, 4.002, -5.711], [6.003, 6.003, -4.164], [6.003, 2.001, -4.164], [2.001, 6.003, -4.164], [2.001, 2.001, -4.164], [8.004, 6.003, -2.616], [0.0, 2.001, -2.616], [4.002, 6.003, -2.616], [4.002, 2.001, -2.616], [0.0, 0.0, -1.308], [0.0, 4.002, -1.308], [4.002, 8.004, -1.308], [4.002, 4.002, -1.308], [6.003, 0.0, 0.0], [6.003, 4.002, 0.0], [2.001, 8.004, 0.0], [2.001, 4.002, 0.0], [6.003, 6.003, 1.549], [6.003, 2.001, 1.549], [2.001, 6.003, 1.549], [2.001, 2.001, 1.549], [8.004, 6.003, 3.098], [0.0, 2.001, 3.098], [4.002, 6.003, 3.098], [4.002, 2.001, 3.098], [0.0, 0.0, 4.406], [0.0, 4.002, 4.406], [4.002, 8.004, 4.406], [4.002, 4.002, 4.406], [6.004, 0.001, 5.749], [6.004, 4.002, 5.723], [1.996, 8.005, 5.698], [1.999, 4.003, 5.708], [1.96, 1.976, 7.272], [1.961, 6.029, 7.271], [6.05, 2.02, 7.316], [6.051, 5.984, 7.315], [4.021, 5.938, 8.865], [4.02, 2.063, 8.866], [0.007, 2.151, 8.922], [0.008, 5.85, 8.921], [2.513, 4.002, 9.334], [0.013, -0.002, 9.744], [3.904, 8.002, 9.886], [1.958, -0.002, 11.405], [5.976, -0.002, 11.427], [5.993, 4.0, 11.445], [1.95, 4.001, 11.577], [7.861, 2.26, 11.702], [7.86, 5.741, 11.702], [4.125, 2.27, 11.734], [4.125, 5.73, 11.736], [2.002, 0.0, 13.992], [5.998, 0.0, 14.004], [5.99, 4.002, 14.098], [2.011, 4.002, 14.124], [8.005, 6.011, 14.547], [8.005, 1.993, 14.547], [3.997, 6.019, 14.554], [3.997, 1.985, 14.554], [8.002, 4.002, 16.283], [8.004, 0.0, 16.236], [4.006, 4.002, 16.291], [4.003, 0.0, 16.245], [2.0, 6.007, 16.834], [2.0, 1.998, 16.834], [6.004, 6.008, 16.834], [6.004, 1.997, 16.834], [7.996, 0.0, 19.034], [7.979, 4.003, 19.061], [4.002, 0.0, 19.045], [4.01, 4.003, 19.06], [5.996, 6.007, 19.641], [5.997, 1.998, 19.641], [1.995, 6.004, 19.627], [1.995, 2.001, 19.627]]}}, {"contact_face": "(001)", "contact_strains_percent": [3.3, 3.3], "area_angstrom2": 80.1, "formula": "Ga50In20P47Zr41", "electron_barrier_eV": 0.64, "hole_barrier_eV": 1.09, "interface_energy_J_per_m2": -0.53, "rough_electron_barriers_at_the_semiconductors_upper_and_lower_faces_from_the_field_in_its_middle_eV": [0.81, 0.48], "k_mesh": [4, 4, 1], "largest_force_eV_per_angstrom": 0.088, "relaxation_settled": true, "thickest_mixed_layer_angstrom": 2.0, "contact_atoms": 71, "contact_atoms_over_3.6_angstrom_from_the_semiconductors": 50, "structure_from_the_learned_potential": {"lattice_angstrom": [[4.002, 8.004, 0.0], [-8.004, 4.002, 0.0], [0.722, 3.246, 42.626]], "species": ["Ga", "Ga", "Ga", "Ga", "Ga", "Zr", "Zr", "Zr", "Zr", "Zr", "Zr", "Zr", "Zr", "Zr", "Zr", "P", "P", "P", "P", "P", "P", "Zr", "In", "In", "In", "In", "In", "P", "P", "P", "P", "P", "Ga", "Ga", "Ga", "Ga", "Ga", "P", "P", "P", "P", "P", "In", "In", "In", "In", "In", "P", "P", "P", "P", "P", "Ga", "Ga", "Ga", "Ga", "Ga", "P", "P", "P", "P", "P", "In", "In", "In", "In", "In", "P", "P", "P", "P", "P", "Ga", "Ga", "Ga", "Ga", "Ga", "P", "P", "P", "P", "P", "In", "In", "In", "In", "In", "P", "P", "P", "P", "P", "Ga", "Ga", "Ga", "Ga", "Ga", "P", "P", "P", "P", "P", "P", "Zr", "Zr", "Zr", "Zr", "Zr", "Zr", "Zr", "Zr", "Zr", "Zr", "Ga", "Ga", "Ga", "Ga", "Ga", "Ga", "Ga", "Ga", "Ga", "Ga", "Zr", "Zr", "Zr", "Zr", "Zr", "Zr", "Zr", "Zr", "Zr", "Zr", "Ga", "Ga", "Ga", "Ga", "Ga", "Ga", "Ga", "Ga", "Ga", "Ga", "Zr", "Zr", "Zr", "Zr", "Zr", "Zr", "Zr", "Zr", "Zr", "Zr", "Ga", "Ga", "Ga", "Ga", "Ga"], "cartesian_positions_angstrom": [[-3.894, 5.398, -15.503], [-3.12, 11.005, -15.467], [-1.47, 2.189, -15.428], [1.688, 4.611, -15.403], [-0.676, 7.81, -15.408], [-3.502, 8.168, -14.969], [-4.278, 2.618, -14.959], [-1.113, 5.056, -14.87], [-6.675, 5.752, -14.824], [2.102, 7.412, -14.563], [-2.664, 10.882, -12.749], [-3.848, 5.394, -12.758], [-1.501, 2.59, -12.676], [1.682, 4.134, -12.626], [-1.058, 7.842, -12.592], [-3.674, 8.052, -12.417], [-4.116, 2.759, -12.378], [-1.04, 5.166, -12.24], [-6.91, 5.474, -12.178], [2.771, 6.475, -12.136], [1.504, 8.245, -11.88], [3.778, 8.047, -10.278], [-1.895, 9.816, -10.06], [-1.865, 6.685, -9.928], [-5.973, 6.506, -9.858], [-2.126, 2.554, -9.845], [1.868, 5.386, -9.794], [-4.0, 10.02, -8.411], [-3.91, 6.009, -8.47], [-0.01, 1.93, -8.317], [-0.042, 6.007, -8.293], [-0.045, 10.037, -8.308], [-4.016, 4.027, -7.052], [-3.985, 7.965, -7.052], [0.024, -0.038, -6.968], [-0.037, 4.022, -6.985], [0.048, 8.029, -7.013], [-5.981, 4.01, -5.72], [2.009, 3.993, -5.745], [2.021, 8.001, -5.709], [-2.032, 3.998, -5.719], [-1.989, 8.012, -5.74], [-2.001, 10.005, -4.164], [-6.003, 6.003, -4.164], [2.001, 6.003, -4.164], [-2.001, 2.001, -4.164], [-2.001, 6.003, -4.164], [0.0, 10.005, -2.616], [-4.002, 6.003, -2.616], [-4.002, 10.005, -2.616], [0.0, 2.001, -2.616], [0.0, 6.003, -2.616], [-4.002, 4.002, -1.308], [-4.002, 8.004, -1.308], [0.0, 0.0, -1.308], [0.0, 4.002, -1.308], [0.0, 8.004, -1.308], [-6.003, 4.002, 0.0], [2.001, 4.002, 0.0], [2.001, 8.004, 0.0], [-2.001, 4.002, 0.0], [-2.001, 8.004, 0.0], [-2.001, 10.005, 1.549], [-6.003, 6.003, 1.549], [2.001, 6.003, 1.549], [-2.001, 2.001, 1.549], [-2.001, 6.003, 1.549], [0.0, 10.005, 3.098], [-4.002, 6.003, 3.098], [-4.002, 10.005, 3.098], [0.0, 2.001, 3.098], [0.0, 6.003, 3.098], [-4.002, 4.002, 4.406], [-4.002, 8.004, 4.406], [0.0, 0.0, 4.406], [0.0, 4.002, 4.406], [0.0, 8.004, 4.406], [-6.01, 3.986, 5.732], [2.023, 4.078, 5.712], [2.013, 7.98, 5.726], [-2.008, 3.926, 5.694], [-2.017, 8.017, 5.709], [-2.004, 5.949, 7.158], [-6.016, 6.063, 7.185], [-2.063, 1.951, 7.297], [2.104, 6.041, 7.36], [-2.049, 9.987, 7.32], [-0.02, 5.999, 8.708], [-3.987, 6.001, 8.724], [0.002, 2.01, 8.754], [-0.055, 9.923, 8.911], [-3.968, 10.028, 9.128], [-4.54, 4.028, 9.94], [0.245, 4.056, 10.027], [-7.211, 4.196, 10.082], [-3.34, 7.846, 10.087], [-0.575, 7.835, 10.121], [-1.521, 4.87, 11.962], [-3.209, 3.568, 11.97], [-4.639, 7.362, 12.183], [-0.206, 1.043, 12.217], [0.96, 6.499, 12.238], [-1.696, 9.957, 12.35], [-4.392, 10.215, 12.555], [-1.938, 7.39, 12.569], [-5.602, 4.576, 12.576], [1.155, 9.064, 12.604], [0.809, 3.85, 12.646], [-2.371, 4.24, 14.479], [-4.694, 7.445, 14.811], [-0.015, 1.015, 14.825], [0.86, 6.624, 14.842], [-1.624, 9.844, 14.898], [-5.181, 4.643, 15.35], [-2.799, 1.451, 15.358], [-4.383, 10.239, 15.387], [-1.944, 7.014, 15.366], [0.434, 3.828, 15.38], [-3.559, 5.812, 17.003], [2.033, 5.03, 17.052], [-0.368, 8.229, 17.059], [-6.782, 3.451, 17.062], [-1.185, 2.649, 17.011], [-0.775, 5.424, 17.633], [-3.176, 8.617, 17.65], [2.424, 7.848, 17.649], [-3.964, 3.038, 17.631], [-6.371, 6.24, 17.637], [-3.576, 5.828, 19.819], [2.028, 5.031, 19.842], [-0.374, 8.235, 19.845], [-6.785, 3.437, 19.843], [-1.184, 2.637, 19.828], [-0.774, 5.434, 20.45], [-3.175, 8.636, 20.453], [2.425, 7.839, 20.459], [-3.979, 3.034, 20.45], [-6.381, 6.235, 20.45], [-1.976, 7.03, 22.097], [-4.376, 10.239, 22.102], [-2.776, 1.434, 22.107], [-5.176, 4.636, 22.098], [0.426, 3.834, 22.103], [-2.375, 4.23, 22.729], [-4.774, 7.435, 22.709], [0.826, 6.635, 22.725], [-1.574, 9.837, 22.713], [0.022, 1.037, 22.726], [0.431, 3.845, 24.922], [-1.951, 7.017, 24.905], [-4.394, 10.253, 24.91], [-2.773, 1.419, 24.926], [-5.165, 4.638, 24.905], [0.837, 6.636, 25.54], [-1.557, 9.84, 25.489], [0.003, 1.061, 25.537], [-2.345, 4.204, 25.547], [-4.781, 7.449, 25.489]]}, "structure_relaxed_in_r2scan": {"lattice_angstrom": [[4.002, 8.004, 0.0], [-8.004, 4.002, 0.0], [0.706, 3.234, 42.605]], "species": ["Ga", "Ga", "Ga", "Ga", "Ga", "Zr", "Zr", "Zr", "Zr", "Zr", "Zr", "Zr", "Zr", "Zr", "Zr", "P", "P", "P", "P", "P", "P", "Zr", "In", "In", "In", "In", "In", "P", "P", "P", "P", "P", "Ga", "Ga", "Ga", "Ga", "Ga", "P", "P", "P", "P", "P", "In", "In", "In", "In", "In", "P", "P", "P", "P", "P", "Ga", "Ga", "Ga", "Ga", "Ga", "P", "P", "P", "P", "P", "In", "In", "In", "In", "In", "P", "P", "P", "P", "P", "Ga", "Ga", "Ga", "Ga", "Ga", "P", "P", "P", "P", "P", "In", "In", "In", "In", "In", "P", "P", "P", "P", "P", "Ga", "Ga", "Ga", "Ga", "Ga", "P", "P", "P", "P", "P", "P", "Zr", "Zr", "Zr", "Zr", "Zr", "Zr", "Zr", "Zr", "Zr", "Zr", "Ga", "Ga", "Ga", "Ga", "Ga", "Ga", "Ga", "Ga", "Ga", "Ga", "Zr", "Zr", "Zr", "Zr", "Zr", "Zr", "Zr", "Zr", "Zr", "Zr", "Ga", "Ga", "Ga", "Ga", "Ga", "Ga", "Ga", "Ga", "Ga", "Ga", "Zr", "Zr", "Zr", "Zr", "Zr", "Zr", "Zr", "Zr", "Zr", "Zr", "Ga", "Ga", "Ga", "Ga", "Ga"], "cartesian_positions_angstrom": [[-3.877, 5.401, -15.48], [-3.107, 11.006, -15.478], [-1.463, 2.195, -15.433], [1.702, 4.609, -15.418], [-0.659, 7.808, -15.398], [-3.488, 8.181, -14.992], [-4.28, 2.616, -14.976], [-1.09, 5.055, -14.9], [-6.652, 5.771, -14.862], [2.125, 7.413, -14.562], [-2.628, 10.905, -12.72], [-3.845, 5.397, -12.697], [-1.486, 2.618, -12.644], [1.653, 4.105, -12.607], [-1.098, 7.859, -12.541], [-3.694, 8.071, -12.44], [-4.087, 2.744, -12.391], [-1.003, 5.173, -12.262], [-6.924, 5.489, -12.229], [2.812, 6.421, -12.204], [1.507, 8.225, -11.97], [3.728, 8.075, -10.403], [-1.949, 9.814, -10.038], [-1.874, 6.694, -9.918], [-5.994, 6.512, -9.89], [-2.135, 2.553, -9.842], [1.847, 5.394, -9.825], [-4.059, 10.052, -8.411], [-3.935, 5.994, -8.478], [0.014, 1.919, -8.312], [-0.045, 5.99, -8.28], [-0.059, 10.022, -8.303], [-4.018, 4.024, -7.061], [-3.99, 7.971, -7.077], [0.012, -0.026, -6.958], [-0.029, 3.998, -6.988], [0.038, 8.011, -7.015], [-5.981, 4.003, -5.706], [2.014, 3.994, -5.739], [2.01, 8.007, -5.695], [-2.034, 4.0, -5.713], [-1.999, 8.01, -5.735], [-2.001, 10.005, -4.164], [-6.003, 6.003, -4.164], [2.001, 6.003, -4.164], [-2.001, 2.001, -4.164], [-2.001, 6.003, -4.164], [0.0, 10.005, -2.616], [-4.002, 6.003, -2.616], [-4.002, 10.005, -2.616], [0.0, 2.001, -2.616], [0.0, 6.003, -2.616], [-4.002, 4.002, -1.308], [-4.002, 8.004, -1.308], [0.0, 0.0, -1.308], [0.0, 4.002, -1.308], [0.0, 8.004, -1.308], [-6.003, 4.002, 0.0], [2.001, 4.002, 0.0], [2.001, 8.004, 0.0], [-2.001, 4.002, 0.0], [-2.001, 8.004, 0.0], [-2.001, 10.005, 1.549], [-6.003, 6.003, 1.549], [2.001, 6.003, 1.549], [-2.001, 2.001, 1.549], [-2.001, 6.003, 1.549], [0.0, 10.005, 3.098], [-4.002, 6.003, 3.098], [-4.002, 10.005, 3.098], [0.0, 2.001, 3.098], [0.0, 6.003, 3.098], [-4.002, 4.002, 4.406], [-4.002, 8.004, 4.406], [0.0, 0.0, 4.406], [0.0, 4.002, 4.406], [0.0, 8.004, 4.406], [-6.009, 3.991, 5.727], [2.022, 4.086, 5.71], [2.009, 7.983, 5.72], [-2.007, 3.929, 5.686], [-2.019, 8.016, 5.71], [-2.008, 5.944, 7.165], [-6.007, 6.068, 7.19], [-2.058, 1.953, 7.296], [2.091, 6.049, 7.372], [-2.048, 9.992, 7.322], [-0.034, 6.012, 8.716], [-3.983, 5.996, 8.731], [0.008, 2.028, 8.743], [-0.049, 9.937, 8.894], [-3.972, 10.049, 9.116], [-4.51, 4.022, 9.975], [0.25, 4.061, 10.017], [-7.213, 4.218, 10.099], [-3.378, 7.87, 10.089], [-0.619, 7.872, 10.101], [-1.505, 4.898, 12.083], [-3.174, 3.559, 12.013], [-4.625, 7.341, 12.192], [-0.196, 1.073, 12.225], [0.971, 6.46, 12.274], [-1.692, 9.99, 12.363], [-4.373, 10.223, 12.516], [-1.943, 7.435, 12.549], [-5.624, 4.583, 12.56], [1.196, 9.022, 12.583], [0.839, 3.816, 12.621], [-2.384, 4.24, 14.538], [-4.677, 7.459, 14.824], [-0.007, 1.003, 14.842], [0.863, 6.636, 14.854], [-1.633, 9.835, 14.911], [-5.173, 4.645, 15.359], [-2.794, 1.443, 15.358], [-4.386, 10.24, 15.392], [-1.946, 7.011, 15.379], [0.425, 3.822, 15.388], [-3.557, 5.807, 17.013], [2.034, 5.021, 17.064], [-0.367, 8.229, 17.068], [-6.786, 3.453, 17.074], [-1.191, 2.646, 17.019], [-0.765, 5.426, 17.618], [-3.172, 8.616, 17.63], [2.416, 7.85, 17.643], [-3.971, 3.037, 17.609], [-6.374, 6.235, 17.616], [-3.57, 5.825, 19.839], [2.029, 5.03, 19.866], [-0.371, 8.229, 19.87], [-6.785, 3.436, 19.866], [-1.182, 2.636, 19.848], [-0.774, 5.429, 20.449], [-3.176, 8.631, 20.453], [2.428, 7.838, 20.462], [-3.978, 3.031, 20.443], [-6.381, 6.232, 20.445], [-1.979, 7.028, 22.087], [-4.373, 10.239, 22.092], [-2.777, 1.431, 22.097], [-5.174, 4.633, 22.085], [0.423, 3.832, 22.091], [-2.375, 4.231, 22.698], [-4.779, 7.429, 22.677], [0.825, 6.633, 22.691], [-1.568, 9.833, 22.671], [0.023, 1.039, 22.698], [0.439, 3.851, 24.912], [-1.961, 7.023, 24.913], [-4.395, 10.243, 24.914], [-2.788, 1.425, 24.922], [-5.161, 4.626, 24.906], [0.833, 6.636, 25.509], [-1.563, 9.834, 25.462], [-0.006, 1.059, 25.516], [-2.347, 4.202, 25.529], [-4.784, 7.441, 25.463]]}}], "notes_on_the_results": {"notes": ["in all of its cells the two crystals have mixed, so the interface isn't abrupt: the barrier there is that of the mixed layer found, and not of the contact's own crystal and face, and the interface energy includes the heat of that reaction, as far as this thin cell and short search let it go", "the search could add or remove atoms at the chemical potentials given, as if from a reservoir, and the interface energy includes what that gained; had the two crystals been their only source, with pure elements left over or the alloy's proportions shifted, the same cells would give 0.10 J/m², or less if those elements reacted in turn", "along (001) this ordered alloy is a stack of pure planes, and the search tried only three of each face's four endings, so which parent compound's layer meets the contact, and a surplus of up to a plane, may come from that limit or from only a slight preference"]}, "run_times": ["structure search with the learned potential PET-MAD, 2 runs (109 to 158 atoms): 669 to 1,331 s each on 16 vCPUs (AMD EPYC).", "r²SCAN relaxation in our DFT code, 2 runs (109 to 158 atoms): 111 to 380 s each on 16 vCPUs (AMD EPYC, Intel Xeon).", "r²SCAN single point in our DFT code (109 atoms): 270 s on 16 vCPUs (AMD EPYC).", "r²SCAN single point in our DFT code (158 atoms): 192 s on 60 vCPUs (AMD EPYC)."]}